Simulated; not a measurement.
{"formula": "Sc3Au4Zn", "space_group": "P4/mmm", "property": "electric field gradients and quadrupole couplings", "method": {"name": "r²SCAN", "program": "dft", "known_error": "These runs use's own PAW data, which differ from the ground state's."}, "notes": ["The gradients are for atoms at rest. Vzz is the tensor's principal value of largest size. A coupling is the size of eQVzz/h, for the isotope's tabulated quadrupole moment Q (Stone, IAEA, INDC(NDS)-0833, 2021). A site's number counts its element's sites in the structure's order.", "Spin–orbit coupling is left out, which can move the gradients at and beside Au. In our tests it moved some heavy elements' by next to nothing, and Bi's in Bi₂Se₃ by over half."], "caution": "Some of these results are doubtful; see the notes after them.", "values": {"sites": {"Sc1": {"Vzz_1e21_V_per_m2": -0.2, "asymmetry": 0.0, "isotope": "45Sc", "quadrupole_coupling_size_MHz": 1.09, "highest_NQR_line_MHz": 0.233}, "Sc2": {"Vzz_1e21_V_per_m2": -0.29, "asymmetry": 0.0, "isotope": "45Sc", "quadrupole_coupling_size_MHz": 1.52, "highest_NQR_line_MHz": 0.325}, "Au1": {"Vzz_1e21_V_per_m2": 1.97, "asymmetry": 0.0, "Vzz_axis": "along c", "isotope": "197Au", "quadrupole_coupling_size_MHz": 26.1, "highest_NQR_line_MHz": 13.0}, "Au2": {"Vzz_1e21_V_per_m2": -9.11, "asymmetry": 0.0, "Vzz_axis": "along c (towards a neighbouring Au)", "isotope": "197Au", "quadrupole_coupling_size_MHz": 120, "highest_NQR_line_MHz": 60.2}, "Zn": {"Vzz_1e21_V_per_m2": -1.59, "asymmetry": 0.0, "isotope": "67Zn", "quadrupole_coupling_size_MHz": 4.69, "highest_NQR_line_MHz": 1.41}}}, "structure": {"cell": {"a": 3.334, "c": 13.266}, "sites": [["Sc", "1a", 0, 0, 0], ["Sc", "2g", 0, 0, 0.2624], ["Au", "2h", 0.5, 0.5, 0.129], ["Au", "2h", 0.5, 0.5, 0.3858], ["Zn", "1b", 0, 0, 0.5]], "relaxed_in": "r²SCAN", "starting_structure": "a calculated one from the Alexandria database"}, "ground_state": {"method": "r²SCAN", "program": "dft", "energy_above_hull_meV_per_atom": 67, "magnetic_order": "none"}, "notes_on_the_results": {"notes": ["At Au1, a coarser mesh of k-points changes the gradient by 21%.", "By Löwdin's projections in the DFT code, Au1's d orbitals hold 9.61 electrons, and dxy + dx²−y² − (dxz + dyz)/2 − dz² is 0.00, with z along the axis of Vzz; Au2's d orbitals hold 9.67 electrons, and dxy + dx²−y² − (dxz + dyz)/2 − dz² is 0.00, with z along the axis of Vzz. These counts move charge from anions to cations, so they compare only between sites with like neighbours, and to about 0.03 electron. A positive imbalance makes Vzz more positive, but uneven p orbitals, which aren't counted, often outweigh it.", "The gradient at Au1 and Au2 is less sure than the known error says. Those of linear gold(I) were 11 to 38% too small, and those of square-planar gold(III) up to 1.9 mm/s off, most of all where the measured one is near zero.", "At Sc1, Sc2 and Zn, a coarser mesh of k-points may change the gradient by up to a quarter, or by 0.04 × 10²¹ V/m² where it is small."]}, "run_times": {"this_property": ["r²SCAN single point with electric field gradients (8 atoms, 2,592 k-points): 2.0 min on 4 vCPUs (Intel Xeon).", "r²SCAN single point with electric field gradients on a coarser k-mesh as a check (8 atoms, 1,350 k-points): 50 s on 4 vCPUs (Intel Xeon).", "r²SCAN single point (8 atoms, 576 k-points): 24 s on 4 vCPUs (AMD EPYC).", "Together these used 13 vCPU-minutes."]}}